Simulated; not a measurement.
{"formula": "Cs2Mo2O7", "space_group": "C2/m", "property": "spin–orbit splittings at the band edges", "method": {"name": "r²SCAN with spin–orbit coupling", "program": "dft", "known_error": "In our tests on 11 semiconductors with no atom heavier than tellurium, r²SCAN's split-off energies were typically 5% under the measured ones (in Carrier and Wei, arXiv:cond-mat/0403409), while its gaps are usually too narrow, and its spin splittings have had only one test against measurement (Sakano et al., arXiv:1205.3005)."}, "notes": ["The bands, and so the gap, were made self-consistent with spin–orbit coupling, with no atom moved.", "The crystal has an inversion, which with time reversal keeps every level twofold, so no band's spins are split.", "Coordinates of k are in the reciprocal axes of the conventional cell.", "The remaining notes are on the crystal's structure and ground state.", "Another structure of this formula, in space group P2_1/c, lies 69 meV per atom below the crystal.", "In a wide-gap oxide of Ti, V, Nb, Ta, Mo or W, the gap in r²SCAN+rVV10 is typically 0 to 15% below the measured edge of absorption, by our tests."], "caution": "The crystal's structure or ground state is in some doubt; see the notes after the results.", "values": {"r²SCAN_gap_without_the_coupling_eV": 4.09, "r²SCAN_gap_with_the_coupling_eV": 4.08, "valence_top_at": "zone-boundary point k = (0, 0, 0.5)", "conduction_bottom_at": "zone-boundary point k = (0, 1, 0.5)", "valence_spin_splitting_meV": 0, "valence_spin_splitting_coefficient_α_eV_Å": 0, "conduction_spin_splitting_meV": 0, "conduction_spin_splitting_coefficient_α_eV_Å": 0}, "structure": {"cell": {"a": 8.527, "b": 9.896, "c": 5.754, "beta": 95.35}, "sites": [["Cs", "4g", 0, 0.2666, 0], ["Mo", "4i", 0.2211, 0, 0.4782], ["O", "2c", 0, 0, 0.5], ["O", "4i", 0.3199, 0, 0.7565], ["O", "8j", 0.2711, 0.1415, 0.3243]], "relaxed_in": "r²SCAN+rVV10", "starting_structure": "a calculated one from the Alexandria database"}, "ground_state": {"method": "r²SCAN+rVV10", "program": "dft", "energy_above_hull_meV_per_atom": 71, "magnetic_order": "none"}, "notes_on_the_results": {"notes": ["Without the coupling, neither edge is a threefold level that lies clear of the other bands, so no split-off energy is given.", "The remaining notes are on the crystal's structure and ground state.", "The crystal's relaxation moved far from the starting structure.", "The crystal lies 71 meV per atom above another structure of this formula, one built by analogy with a form of K₂Mo₂O₇, in space group P-1."]}, "run_times": {"this_property": ["r²SCAN single point, 2 runs (11 atoms): 8 s (36 k-points) and 19 s (180 k-points) on 4 vCPUs (Intel Xeon).", "r²SCAN single point with band energies (11 atoms, 36 k-points, bands at 100 k-points): 8 s on 16 vCPUs (Intel Xeon).", "r²SCAN single point with band energies (11 atoms, 36 k-points, bands at 45 k-points): 14 s on 4 vCPUs (Intel Xeon).", "r²SCAN+SOC single point with band energies (11 atoms, 36 k-points, with a search for the band edges over many further k-points): 20 s on 16 vCPUs (Intel Xeon).", "Together these used 10 vCPU-minutes."]}}